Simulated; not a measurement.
{"formula": "TiZn6", "space_group": "R-3m", "property": "electric field gradients and quadrupole couplings", "method": {"name": "r²SCAN", "program": "dft", "known_error": "In our tests on 74 crystals, 83 quadrupole couplings of various elements lay typically 10% from the measured ones, and within 25% four times in five, though small ones can be far off."}, "notes": ["The gradients are for atoms at rest. Vzz is the tensor's principal value of largest size. A coupling is the size of eQVzz/h, for the isotope's tabulated quadrupole moment Q (Stone, IAEA, INDC(NDS)-0833, 2021). A site's number counts its element's sites in the structure's order."], "caution": "Some of these results are doubtful; see the notes after them.", "structure": {"cell": {"a": 4.201, "c": 20.808}, "sites": [["Ti", "3a", 0, 0, 0], ["Zn", "6c", 0, 0, 0.1308], ["Zn", "6c", 0, 0, 0.2557], ["Zn", "6c", 0, 0, 0.3921]], "relaxed_in": "r²SCAN", "starting_structure": "a calculated one from the Alexandria database"}, "values": {"sites": {"Ti": {"Vzz_1e21_V_per_m2": -3.3, "asymmetry": 0.0, "isotope": "49Ti", "quadrupole_coupling_size_MHz": 19.7, "highest_NQR_line_MHz": 4.23}, "Zn1": {"Vzz_1e21_V_per_m2": -4.67, "asymmetry": 0.0, "Vzz_axis": "along c (along its bonds to Ti and Zn)", "isotope": "67Zn", "quadrupole_coupling_size_MHz": 13.8, "highest_NQR_line_MHz": 4.13}, "Zn2": {"Vzz_1e21_V_per_m2": 1.83, "asymmetry": 0.0, "Vzz_axis": "along c (towards a neighbouring Zn)", "isotope": "67Zn", "quadrupole_coupling_size_MHz": 5.39, "highest_NQR_line_MHz": 1.62}, "Zn3": {"Vzz_1e21_V_per_m2": 6.94, "asymmetry": 0.0, "Vzz_axis": "along c", "isotope": "67Zn", "quadrupole_coupling_size_MHz": 20.5, "highest_NQR_line_MHz": 6.14}}}, "ground_state": {"method": "r²SCAN", "program": "dft", "energy_above_hull_meV_per_atom": 26, "magnetic_order": "none"}, "notes_on_the_results": {"notes": ["At Ti, a coarser mesh of k-points may change the gradient by up to a quarter, or by 0.04 × 10²¹ V/m² where it is small."]}, "run_times": {"this_property": ["r²SCAN single point with electric field gradients (7 atoms, 4,000 k-points): 15 s on 16 vCPUs (AMD EPYC).", "r²SCAN single point with electric field gradients (7 atoms, 2,025 k-points): 28 s on 4 vCPUs (AMD EPYC).", "Together these used 5.9 vCPU-minutes."]}}